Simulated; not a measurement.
{"formula": "Sr2TiO4", "space_group": "I4/mmm", "property": "a structure, formation energy and energy above competing phases from up to four learned potentials", "method": {"name": "a look by learned potentials, starting from the crystal as relaxed in r²SCAN", "program": "UPET 0.3.1; MACE 0.3.16; ASE 3.30", "run_in": "the learned potential PET-MAD", "as_run": ["Learned potentials relaxed the crystal again, with its symmetry kept, so the structure and all values here come from their relaxations and not from DFT's. They give no moments and no gap. This is PET-MAD's structure."], "in_general": "Up to four learned potentials, and not DFT, relax the crystal, its elements and its likeliest competing phases: PET-MAD 1.6 and PET-OMATPES, which learned r²SCAN, and PET-OMat and MACE-MPA-0, which learned PBE. The first that suits it gives the values. None has dispersion or tells magnetic orders apart. For nine in ten dense, nonmagnetic crystals, volume was within 1% of r²SCAN's, and energy above competing phases within 25 meV per atom. ASE relaxes each structure, and our own scripts compare their energies. A gas is taken as a solid, with a fixed correction to r²SCAN's gas in the potentials that learned that functional."}, "notes": ["potential | learned from | space group | volume (Å³ per atom) | formation energy (eV per atom) | height above the lowest mixture (meV per atom) | height above the formula's lowest other listed structure (meV per atom)", "Fixed settings of the potentials' relaxations of a crystal and its competing phases, unless a run says otherwise: BFGS moves the atoms and the cell together, in steps of up to 0.15 Å, until the forces are under 0.003 eV/Å or ten energies in a row lie within 0.04 meV per atom. It stops after 300 steps, or fewer in a cell of over 20 atoms, and has then settled only if its energy moved by under 2 meV per atom in the last fifth of those steps."], "structure": {"cell": {"a": 3.889, "c": 12.586}, "sites": [["Sr", "4e", 0, 0, 0.3547], ["Ti", "2a", 0, 0, 0], ["O", "4c", 0, 0.5, 0], ["O", "4e", 0, 0, 0.1578]], "relaxed_in": "r²SCAN", "starting_structure": "a measured one from the Crystallography Open Database"}, "values": {"volume_in_a_learned_potential_at_its_own_relaxed_structure_in_Å³_per_atom": 13.63, "formation_energy_in_a_learned_potential_at_its_own_relaxed_structures_in_eV_per_atom": -3.366, "energy_above_competing_phases_in_a_learned_potential_at_its_own_relaxed_structures_in_meV_per_atom": -10}, "notes_on_the_results": {"notes": ["Learned potentials relaxed the crystal again, with its symmetry kept, so the structure and all values here come from their relaxations and not from DFT's. They give no moments and no gap. This is PET-MAD's structure.", "Relaxed Sr₂TiO₄: space group I4/mmm, 7 atoms in the primitive cell, 13.63 Å³ per atom, 5.00 g/cm³", "{\"group\": \"I4/mmm\", \"cell\": {\"a\": 3.891, \"c\": 12.606}, \"sites\": [[\"Sr\", \"4e\", 0, 0, 0.3552], [\"Ti\", \"2a\", 0, 0, 0], [\"O\", \"4c\", 0, 0.5, 0], [\"O\", \"4e\", 0, 0, 0.1575]]}", "Neighbours: Sr has 9 O (1 at 2.49, 4 at 2.67 and 4 at 2.76 Å). Ti has 6 O (4 at 1.95 and 2 at 1.99 Å) [TiO₆ octahedron]. O1 has 2 Ti at 1.95 Å (180° apart) and 4 Sr at 2.67 Å. O2 has 1 Ti at 1.99 Å and 5 Sr (1 at 2.49 and 4 at 2.76 Å). The shortest Sr–Ti distance is 3.30 Å, Sr–Sr 3.65 Å and Ti–Ti 3.89 Å.", "PET-MAD | r²SCAN | I4/mmm | 13.63 | −3.366 | −10 | −40", "PET-OMATPES | r²SCAN | I4/mmm | 13.65 | −3.327 | −11 | −41", "PET-OMat | PBE | I4/mmm | 13.95 | −3.047 | −11 | 5", "MACE-MPA-0 | PBE | I4/mmm | 14.00 | −2.988 | −5 | 13", "Each potential's energies are on its own scale. It relaxed the elements too, and the listed phases that were likeliest to compete: 9 compounds of other formulas and one other structure of this formula. In PET-MAD the energy above these competing phases is −10 meV per atom, which is the height above the mixture.", "In each potential, the lowest mixture is 86% Sr₃Ti₂O₇ (space group I4/mmm) and 14% SrO (from the Materials Project, space group Fm-3m), by atoms. In each potential, the formula's lowest other listed structure is Sr₂TiO₄ (structure by analogy, space group P2_1/c).", "Relaxing the crystal took 7 steps in PET-MAD, 9 steps in PET-OMATPES (from PET-MAD's result), 10 steps in PET-OMat and 6 steps in MACE-MPA-0."]}, "run_times": {"this_calculation": ["The learned potentials MACE-MPA-0, PET-MAD, PET-OMat and PET-OMATPES, relaxation in each, 16 runs: from 16 s (1 atom) to 48 s (8 atoms) on 4 vCPUs, summing to 8.4 min."]}}